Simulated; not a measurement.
{"formula": "Ca4BiAsN", "space_group": "Cmcm", "property": "Bader charges", "method": {"name": "r²SCAN+rVV10, with Bader's analysis of the density", "program": "our DFT code", "known_error": "In our tests on over 100 crystals, our DFT code's and VASP's mean charges of an element differed by 0.01 e in the median, and by about 0.3 e at most, in perchlorates, where our DFT code's match a calculation with all the electrons."}, "notes": ["Sites are numbered by element in the order of the structure's list, and are given only where an element's atoms differ by 0.05 e or more.", "A Bader charge is not an oxidation state: in a salt it's usually smaller, and in an alloy it also counts how the atoms share the space.", "Our own script averages the atoms' charges, and gives any maximum of the density on a bond between two like atoms of a non-metal or metalloid to those atoms.", "Electrons between the atoms, as in an electride, count as an atom's unless the density has a maximum there.", "The values leave out spin–orbit coupling."], "structure": {"cell": {"a": 6.668, "b": 15.655, "c": 6.669}, "sites": [["Ca", "4c", 0, 0.0831, 0.25], ["Ca", "4c", 0, 0.4051, 0.25], ["Ca", "8d", 0.25, 0.25, 0], ["Bi", "4c", 0, 0.605, 0.25], ["As", "4c", 0, 0.8847, 0.25], ["N", "4c", 0, 0.2494, 0.25]], "relaxed_in": "r²SCAN+rVV10", "starting_structure": "a calculated one from the Alexandria database"}, "values": {"mean_charges_e": {"Ca": 1.39, "Bi": -1.78, "As": -1.91, "N": -1.89}, "charges_of_unlike_sites_e": {"Ca1": 1.44, "Ca2": 1.41, "Ca3": 1.36}, "mean_basin_volumes_Å3": {"Ca": 14.4, "Bi": 51.9, "As": 46.2, "N": 18.4}}, "ground_state": {"method": "r²SCAN+rVV10", "program": "our DFT code", "energy_above_hull_meV_per_atom": 102, "magnetic_order": "none"}, "run_times": {"this_property": ["Our DFT code, r²SCAN+rVV10 single point with Bader charges (14 atoms, 288 k-points): 12 s on 16 vCPUs (AMD EPYC)."]}}